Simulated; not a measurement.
{"series": "Loss of X from Sn(OH)3X as a radical, in the gas", "what_changes": "the ligand X", "about": "These values are gathered from the members' own records, and the series may have further members that aren't given here. A pair of members is compared in the methods that have both. The methods disagree on it if two put it in opposite orders, each by more than any stated margin, and it's otherwise too close to tell if one is within that margin. Signs are counted likewise. A percentage is null where the mean size is within the margin. Agreement between methods doesn't show that they're right.", "quantities": [{"quantity": "the reaction's enthalpy at 298 K, in kJ/mol", "methods_and_checks": ["Single points, in Gaussian bases, on PBE0-D3(BJ) structures, with shared vibrational and spin–orbit terms. CCSD(T) is in a triple-zeta basis, with MP2's correction to quadruple zeta. A member may never have been made. The check that follows covers only the members that are marked as within it. On 36 measured main-group bond enthalpies (nearly all to H, halogens or alkyls, and none of them to Ga or In), ωB97M-V is off by a mean of 10 kJ/mol (3.1%), and passes the marks that were set beforehand."], "members": [{"member": "SnMe(OH)3 (X = Me)", "note": "It's within the check.", "ωB97M-V": 289.5, "PBE0-D3(BJ)": 278.5, "r²SCAN-D4": 256.6, "ωB97M(2)": 294.6, "CCSD(T)": 294.0}, {"member": "SnF(OH)3 (X = F)", "note": "It's within the check.", "ωB97M-V": 469.1, "PBE0-D3(BJ)": 454.1, "r²SCAN-D4": 459.9, "ωB97M(2)": 472.5, "CCSD(T)": 474.4}, {"member": "SnCl(OH)3 (X = Cl)", "note": "It's within the check.", "ωB97M-V": 366.2, "PBE0-D3(BJ)": 360.0, "r²SCAN-D4": 356.9, "ωB97M(2)": 367.8, "CCSD(T)": 365.3}, {"member": "Sn(NMe2)(OH)3 (X = NMe2, dimethylamido)", "ωB97M-V": 245.3, "PBE0-D3(BJ)": 230.3, "r²SCAN-D4": 212.7, "ωB97M(2)": 256.4, "CCSD(T)": 260.0}, {"member": "Sn(OH)4 (X = OH, hydroxo)", "ωB97M-V": 368.4, "PBE0-D3(BJ)": 354.4, "r²SCAN-D4": 350.7, "ωB97M(2)": 377.0, "CCSD(T)": 377.7}], "agreement": {"margin": 4.0, "all methods": {"on_each_member's_sign": {"agree": 5, "disagree": 0}, "on_each_pair's_order": {"agree": 9, "disagree": 1}}, "PBE0-D3(BJ) against ωB97M-V": {"on_each_member's_sign": {"agree": 5, "disagree": 0}, "on_each_pair's_order": {"agree": 9, "disagree": 0, "too_close_to_tell": 1}, "mean_difference": -12.2, "mean_absolute_difference_as_percent_of_the_mean_size": 3.5, "mean_absolute_difference_in_changes_between_members_as_percent_of_their_mean_size": 4.1}, "r²SCAN-D4 against ωB97M-V": {"on_each_member's_sign": {"agree": 5, "disagree": 0}, "on_each_pair's_order": {"agree": 9, "disagree": 0, "too_close_to_tell": 1}, "mean_difference": -20.3, "mean_absolute_difference_as_percent_of_the_mean_size": 5.8, "mean_absolute_difference_in_changes_between_members_as_percent_of_their_mean_size": 13.4}, "ωB97M(2) against ωB97M-V": {"on_each_member's_sign": {"agree": 5, "disagree": 0}, "on_each_pair's_order": {"agree": 9, "disagree": 0, "too_close_to_tell": 1}, "mean_difference": 5.96, "mean_absolute_difference_as_percent_of_the_mean_size": 1.7, "mean_absolute_difference_in_changes_between_members_as_percent_of_their_mean_size": 4.6}, "CCSD(T) against ωB97M-V": {"on_each_member's_sign": {"agree": 5, "disagree": 0}, "on_each_pair's_order": {"agree": 9, "disagree": 0, "too_close_to_tell": 1}, "mean_difference": 6.58, "mean_absolute_difference_as_percent_of_the_mean_size": 2.0, "mean_absolute_difference_in_changes_between_members_as_percent_of_their_mean_size": 6.8}}}, {"quantity": "the length of the bond that breaks, in Å", "methods_and_checks": ["Relaxed in PBE0-D3(BJ), in the DFT code. On 33 measured gas-phase bond lengths, PBE0-D3(BJ) is off by a mean of 0.009 Å (0.5%), and passes the marks that were set beforehand."], "members": [{"member": "SnMe(OH)3 (X = Me)", "PBE0-D3(BJ)": 2.11}, {"member": "SnF(OH)3 (X = F)", "PBE0-D3(BJ)": 1.911}, {"member": "SnCl(OH)3 (X = Cl)", "PBE0-D3(BJ)": 2.307}, {"member": "Sn(NMe2)(OH)3 (X = NMe2, dimethylamido)", "PBE0-D3(BJ)": 1.993}, {"member": "Sn(OH)4 (X = OH, hydroxo)", "PBE0-D3(BJ)": 1.945}]}]}